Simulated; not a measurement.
{"formula": "Ba2MgB2S6", "space_group": "C2/m", "property": "spin–orbit splittings at the band edges", "method": {"name": "r²SCAN with spin–orbit coupling", "program": "dft", "known_error": "In our tests on 11 semiconductors with no atom heavier than tellurium, r²SCAN's split-off energies were typically 5% under the measured ones (in Carrier and Wei, arXiv:cond-mat/0403409), while its gaps are usually too narrow, and its spin splittings have had only one test against measurement (Sakano et al., arXiv:1205.3005)."}, "notes": ["The bands, and so the gap, were made self-consistent with spin–orbit coupling, with no atom moved.", "The crystal has an inversion, which with time reversal keeps every level twofold, so no band's spins are split.", "Coordinates of k are in the reciprocal axes of the conventional cell.", "The remaining notes are on the crystal's structure and ground state.", "The gap in r²SCAN is typically 20 to 30% too narrow, by our tests."], "values": {"r²SCAN_gap_without_the_coupling_eV": 2.16, "r²SCAN_gap_with_the_coupling_eV": 2.15, "valence_top_at": "near k = (0.08, 0, −0.21)", "conduction_bottom_at": "near k = (0.39, 0, −0.19)", "valence_spin_splitting_meV": 0, "valence_spin_splitting_coefficient_α_eV_Å": 0, "conduction_spin_splitting_meV": 0, "conduction_spin_splitting_coefficient_α_eV_Å": 0}, "structure": {"cell": {"a": 11.452, "b": 6.45, "c": 7.671, "beta": 118.28}, "sites": [["Ba", "4i", 0.2078, 0, 0.7048], ["Mg", "2a", 0, 0, 0], ["B", "4i", 0.4462, 0, 0.2342], ["S", "4i", 0.272, 0, 0.1652], ["S", "8j", 0.0383, 0.2572, 0.2775]], "relaxed_in": "r²SCAN", "starting_structure": "a calculated one from the Alexandria database"}, "ground_state": {"method": "r²SCAN", "program": "dft", "energy_above_hull_meV_per_atom": 38, "magnetic_order": "none"}, "notes_on_the_results": {"notes": ["Without the coupling, neither edge is a threefold level that lies clear of the other bands, so no split-off energy is given."]}, "run_times": {"this_property": ["r²SCAN+SOC single point with band energies (11 atoms, 36 k-points, with a search for the band edges over many further k-points): 18 s on 16 vCPUs (AMD EPYC)."]}}